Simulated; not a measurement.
{"formula": "RbMgVCl6", "space_group": "C2", "property": "orbital make-up of the electronic states", "method": {"name": "r²SCAN+U+rVV10 (U = 1 eV on V), with Löwdin's projections of the states", "program": "our DFT code", "known_error": "In our tests on eleven compounds of Cr to Ni, VASP's U, which acts on other orbitals than our DFT code's, gave the d states 1 to 9 points more of the valence edge, in one made the lowest empty state another band's, and moved the d states' centre up by up to 0.4 eV and the anion's p down by up to 0.6 in the five where those were compared, while another choice of orbitals often changes a share by 10 to 60% of itself."}, "notes": ["Our DFT code projects the states on free atoms' orbitals, made orthogonal by Löwdin's method, and our own script averages over energy, so counts and shares are approximate.", "A shell's centre is the mean energy of the middle 80% of its filled states, over all its element's atoms, and its marks are the means around their 10% and 90% points. Its count includes its share of the bonds, so a formally empty shell has one too.", "Energies are from the valence-band top, and states are counted down to −17 eV. A shell may have gaps between its marks, so its centre is a mean and needn't be a level. Weight in a distant band can pull a mark far out, and the centre too.", "The U lowers the filled states of the shell that it acts on and raises the empty ones, so these figures depend on its size.", "The shares of the highest filled and the lowest empty state are means over any states that are degenerate with them. Those within 0.3 eV can differ, since a flatter band nearby can outweigh that state.", "The rest of the states lies in shells that aren't named, such as most elements' outer s, or in no orbital, as between the atoms. Most metals' empty p shells aren't projected on, so their neighbours' counts and shares take in part of that weight.", "These states are calculated without spin–orbit coupling, which would split Rb 4p.", "The remaining notes are on the crystal's structure and ground state.", "The crystal's structure is within 0.1 Å of space group P312.", "In our tests on five chlorides and bromides, the gap in r²SCAN with a U was up to 1.5 eV too narrow.", "r²SCAN+U+rVV10 can choose the wrong magnetic order, or give one to a crystal that really has none.", "With a U, an order of the d orbitals can distort a crystal far more than it really does."], "caution": "The crystal's structure or ground state is in some doubt; see the notes after the results.", "values": {"filled_shells": {"Rb 4p": {"electrons_per_atom": 6.0, "centre_eV": -9.25, "lower_mark_eV": -9.3, "upper_mark_eV": -9.2}, "V 3d": {"electrons_per_atom": 3.4, "centre_eV": -1.79, "lower_mark_eV": -4.8, "upper_mark_eV": 0.0}, "Cl 3p": {"electrons_per_atom": 5.6, "centre_eV": -2.3, "lower_mark_eV": -3.7, "upper_mark_eV": -1.2}}, "shares_within_0.3_eV_of_the_valence_band_top_percent": {"V 3d": 67, "Cl 3p": 32, "the rest": 2}, "shares_within_0.3_eV_of_the_conduction_band_bottom_percent": {"V 3d": 86, "Cl 3p": 12, "the rest": 2}, "shares_of_the_highest_filled_state_percent": {"V 3d": 64, "Cl 3p": 35, "the rest": 1}, "shares_of_the_lowest_empty_state_percent": {"V 3d": 88, "Cl 3p": 10, "the rest": 3}, "other_spins_edge_below_the_valence_band_top_eV": 1.01, "other_spins_edge_above_the_conduction_band_bottom_eV": 1.21, "top_and_bottom_have_opposite_spins": false}, "structure": {"cell": {"a": 6.334, "b": 10.97, "c": 7.238, "beta": 90.32}, "sites": [["Rb", "2a", 0, 0, 0], ["Mg", "2b", 0, 0.3332, 0.5], ["V", "2b", 0, 0.6675, 0.5], ["Cl", "4c", 0.1258, 0.5052, 0.6944], ["Cl", "4c", 0.1759, 0.8119, 0.6921], ["Cl", "4c", 0.1914, 0.1805, 0.6909]], "relaxed_in": "r²SCAN+U+rVV10 (U = 1 eV on V)", "starting_structure": "a calculated one from the Alexandria database"}, "ground_state": {"method": "r²SCAN+U+rVV10", "program": "our DFT code", "energy_above_hull_meV_per_atom": 23, "magnetic_order": "ferromagnetic", "kind_of_order_is_decided_in_this_method": false}, "notes_on_the_results": {"notes": ["The highest energy at which Rb 4p holds most of the states is −9.19 eV, and the next band begins 4.75 eV above that.", "The remaining notes are on the crystal's structure and ground state.", "The crystal's relaxation began in space group P312 with 9 atoms in the primitive cell, and didn't keep that symmetry.", "The magnetic order is undecided, since the lowest states are too close to rank with confidence.", "The gap depends on the order: in r²SCAN+U+rVV10 and on the same k-points, another state, with opposed spins and no net moment, has a gap that is 0.09 eV wider.", "The electrons with a U may settle in several states, and this is the lowest that a search found in this cell."]}, "run_times": {"this_property": ["Our DFT code, r²SCAN+U+rVV10 single point with density of states (9 atoms, 100 k-points, 800-point k-mesh for the density of states, spin-polarised): 78 s on 16 vCPUs (Intel Xeon)."]}}